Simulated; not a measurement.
{"formula": "MnCo2", "space_group": "Cmcm", "property": "plasma frequency and Fermi velocity", "method": {"name": "r²SCAN", "program": "The DFT code and BoltzTraP2 26.3.1", "known_error": "In our tests on 28 metals, its plasma frequencies missed the measured ones by 13% in the median and were mostly too high, most of all in the magnets Fe and FeSn, at 1.7 and 2.6 times the measured."}, "notes": ["BoltzTraP2 interpolated the bands from 1269 irreducible k-points. The sums over the Fermi surface are at 300 K, without spin–orbit coupling. The plasma frequency is Drude's, unscreened. All electrons are taken to have one mean free path λ, which isn't calculated. Correlations that make electrons heavier are left out.", "These are the figures of the magnetic order that is given, and can change much with that order.", "The remaining notes are on the crystal's structure and ground state.", "r²SCAN puts the magnetic metals Cr, Fe and Co too low in energy beside many of their compounds, so one that has been made can seem unstable, most of all where that element is among its competing phases.", "r²SCAN can give a metal moments that are too large, or that the real one lacks, and can choose the wrong order.", "r²SCAN's large moments on Mn made several metals' volumes over 5% too large in our tests."], "caution": "The crystal's structure or ground state is in some doubt; see the notes after the results.", "values": {"plasma_frequency_eV": 5.25, "rms_fermi_velocity_1e5_m_per_s": 5.4, "resistivity_times_mean_free_path_1e-16_ohm_m2": 11.6, "lowest_plasma_frequency_eV": 4.92, "highest_plasma_frequency_eV": 5.47, "resistivity_times_mean_free_path_along_best_axis_1e-16_ohm_m2": 10.7, "resistivity_times_mean_free_path_along_worst_axis_1e-16_ohm_m2": 12.4, "spin_polarisation_of_current_percent": 70}, "structure": {"cell": {"a": 2.848, "b": 12.211, "c": 4.041}, "sites": [["Mn", "4c", 0, 0.0811, 0.25], ["Co", "4c", 0, 0.4108, 0.25], ["Co", "4c", 0, 0.7544, 0.25]], "relaxed_in": "r²SCAN", "starting_structure": "a calculated one from the Alexandria database"}, "ground_state": {"method": "r²SCAN", "program": "dft", "energy_above_hull_meV_per_atom": 16, "magnetic_order": "ferromagnetic"}, "notes_on_the_results": {"notes": ["The plasma frequency is 5.47 eV along c, 5.34 along b and 4.92 along a, with a root mean square of 5.25.", "The resistivity times λ is 10.7 × 10⁻¹⁶ Ω m² along c, 12.0 along b and 12.4 along a, with a harmonic mean of 11.6.", "The mean plasma frequency is 4.83 eV for the majority spin and 2.04 eV for the minority spin, which add in squares. In these sums the two spins have 0.14 and 0.28 states per eV and atom, with root-mean-square velocities of 8.53 and 2.59 × 10⁵ m/s. With one relaxation time, the current's spin polarisation is 70%, in favour of the majority spin.", "The remaining notes are on the crystal's structure and ground state.", "The crystal's relaxation moved far from the starting structure.", "The crystal lies 16 meV per atom above another structure of this formula, one from our own calculations in space group Cmmm."]}, "run_times": {"this_property": ["r²SCAN single point with band energies, 7 runs (6 atoms, 1,296 k-points, spin-polarised): from 13 s (bands at 423 k-points) to 33 s (bands at 320 k-points) on 16 vCPUs (Intel Xeon), summing to 2.8 min.", "BoltzTraP2, band interpolation and Boltzmann transport, 3 runs (6 atoms, 11 bands): from 27 s (491 irreducible k-points) to 67 s (1,269 irreducible k-points) on 4 vCPUs (AMD EPYC), summing to 2.1 min.", "Together these used 53 vCPU-minutes."]}}